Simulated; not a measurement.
{"material": "amorphous As₄₇Te₅₃", "nominal_atomic_percent": {"As": 47.0, "Te": 53.0}, "how_its_cells_were_made": "A learned potential (a NEP) cooled 6 melts of about 100 atoms (starting temperature 1200 K) at 0.7 K/ps, under 0.3 GPa, and another, PET-MAD, annealed them. VASP, in r²SCAN+rVV10 without spin, then relaxed each glass's atoms and volume at 0 K. The melts were cooled under a load, which was chosen to bring six trial glasses near their measured densities. So fast a quench leaves more disorder than a real glass has, and the composition may really crystallise or unmix.", "cell": "Number 4 of 6. One cell's values scatter about the glass's.", "atoms_in_the_cell": {"As": 48, "Te": 54}, "structure": {"method": "A learned potential's quench, last relaxed in r²SCAN+rVV10 by our DFT code.", "cubic_cell_side_angstrom": 14.91, "positions_angstrom": {"As": [[14.62, 5.5, 3.79], [11.1, 13.03, 9.62], [7.2, 10.48, 6.93], [11.81, 10.25, 2.88], [7.91, 10.88, 9.27], [14.82, 11.52, 4.18], [10.4, 4.89, 8.44], [11.24, 12.61, 2.74], [11.42, 6.86, 5.34], [13.61, 3.39, 9.03], [8.79, 1.51, 9.44], [2.21, 4.79, 1.69], [8.62, 8.7, 13.19], [13.48, 5.65, 6.03], [2.66, 1.81, 13.19], [8.95, 0.7, 12.69], [14.15, 10.52, 2.0], [6.68, 1.25, 8.0], [2.64, 6.65, 11.28], [6.74, 4.29, 2.32], [2.21, 1.08, 2.04], [12.28, 2.74, 5.41], [2.54, 9.5, 5.76], [1.38, 1.36, 11.11], [13.86, 0.09, 7.35], [2.99, 14.35, 13.87], [7.44, 8.02, 6.83], [2.71, 12.59, 6.57], [5.97, 5.19, 8.24], [10.38, 2.58, 2.06], [10.4, 10.72, 9.03], [8.04, 4.32, 9.23], [1.3, 0.67, 7.82], [11.3, 12.12, 12.73], [5.98, 11.11, 14.41], [10.7, 1.43, 7.84], [8.43, 5.5, 11.34], [5.75, 7.66, 8.62], [9.76, 11.82, 14.7], [8.36, 9.07, 2.09], [8.06, 11.15, 13.03], [9.25, 12.57, 4.26], [4.34, 13.22, 8.3], [4.21, 11.22, 5.09], [4.27, 0.63, 0.76], [12.7, 1.1, 9.33], [12.93, 5.11, 0.39], [1.69, 5.61, 13.38]], "Te": [[10.94, 9.79, 11.51], [11.69, 0.68, 0.77], [4.89, 7.67, 12.07], [8.32, 14.14, 14.7], [5.01, 13.9, 2.64], [3.41, 7.15, 1.99], [13.81, 3.04, 3.28], [14.76, 3.47, 11.4], [1.53, 8.7, 3.43], [13.31, 13.69, 4.01], [12.73, 6.77, 2.4], [6.6, 4.5, 5.01], [1.06, 12.56, 10.04], [10.26, 4.51, 5.13], [0.78, 7.65, 14.76], [6.01, 7.81, 4.59], [3.25, 11.66, 2.65], [4.37, 4.05, 10.08], [1.24, 8.81, 10.91], [4.83, 13.7, 12.16], [14.01, 7.71, 9.56], [5.96, 2.25, 11.43], [7.61, 11.58, 2.44], [0.73, 2.08, 0.09], [7.78, 1.95, 1.71], [3.95, 4.99, 14.59], [13.93, 12.46, 8.14], [10.9, 7.38, 7.94], [3.35, 3.13, 3.35], [14.14, 12.77, 0.67], [0.72, 3.19, 7.35], [10.51, 13.82, 7.15], [14.82, 14.22, 11.89], [8.68, 13.94, 10.61], [4.57, 10.73, 12.18], [6.71, 13.66, 7.2], [10.98, 4.85, 11.04], [8.71, 5.89, 1.5], [3.76, 7.16, 6.03], [4.38, 10.61, 8.56], [13.65, 11.15, 13.39], [11.56, 1.34, 13.05], [10.37, 4.52, 14.61], [6.49, 8.54, 0.16], [2.09, 14.88, 5.38], [7.3, 3.98, 13.17], [0.18, 7.5, 6.97], [10.7, 1.01, 4.23], [6.96, 1.72, 5.45], [10.36, 8.88, 0.35], [7.86, 8.36, 10.12], [12.94, 9.99, 5.24], [13.34, 6.92, 13.44], [9.63, 10.48, 5.77]]}}, "density": {"method": "The volume that VASP's r²SCAN+rVV10 gave after the learned potential's quench.", "known_error": "It was about 4% under the measured density in 32 chalcogenide glasses and films.", "g_per_cm3": 5.25}, "thermal_conductivity": {"method": "Calculated by the harmonic theory of Allen and Feldman, in r²SCAN+rVV10 without spin, by our plane-wave PAW DFT code. That relaxed the cell's atoms again at its volume, to 0.003 eV/Å, and found its force constants by perturbation theory, at 300 eV and Γ. They were interpolated to 4×4×4 wavevectors, with the long-ranged forces of the Born charges. A mode's diffusivity sums its couplings to the others by the heat flux, and we gave that sum's delta function a Gaussian's standard deviation of 0.3 meV, which is four spacings of the lower half of the modes. The modes have Bose–Einstein statistics, and the structure is frozen at every temperature. Anharmonicity, the long free paths of sound waves, any electrons' heat and a film's interfaces are left out.", "known_error": "It usually reads low, and it failed its check on changes. For about 35 chalcogenide glasses and films at room temperature, it gave a median of about 0.75 of the measured value, and 0.6 to 1.15 for eight in ten. Most bulk selenides read about 0.7, as did Ge₂Sb₂Te₅, the best-measured film, while one laboratory's films and two Te-rich glasses mostly read high. It followed the changes among bulk Ge–Ga–Se glasses, but among like tellurides it did worse than assuming none. Other temperatures are unchecked, and many such glasses soften or crystallise below 600 K.", "at_300_k_w_per_m_k": 0.12, "along_x_y_and_z_at_300_k_w_per_m_k": [0.0989, 0.131, 0.131], "by_temperature_w_per_m_k": {"100 K": 0.112, "150 K": 0.117, "200 K": 0.119, "250 K": 0.12, "300 K": 0.12, "400 K": 0.121, "500 K": 0.121, "600 K": 0.121}}, "dielectric_response": {"method": "Perturbation theory in r²SCAN+rVV10 by our DFT code, on one shifted k-point, with the ions' part from the harmonic modes at Γ. One soft mode can dominate that part in a cell.", "known_error": "These weren't checked against measurements, and defect levels in a quenched cell's gap can inflate them. In 99 chalcogenide cells the electronic constant was a median 6% above that of a method in VASP, and the static one 9%. In this cell, the program warned that the k-points may be too few for this response.", "electronic_dielectric_constant": 15.7, "static_dielectric_constant": 23.3, "mean_born_charges_e": {"As": 0.83, "Te": -0.73}}, "run_times": ["r²SCAN+rVV10 relaxation, perturbation theory with a field and Allen–Feldman sums in our DFT code (102 atoms): 3,019 s on 16 vCPUs (AMD EPYC)."]}